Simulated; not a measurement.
{"formula": "CsCaSbI6", "space_group": "P312", "property": "orbital make-up of the electronic states", "method": {"name": "r²SCAN+rVV10, with Löwdin's projections of the states", "program": "our DFT code", "known_error": "In our tests on 61 crystals, our DFT code and VASP agreed within 0.05 eV on a centre and 1 point on a share nine times in ten, but another choice of orbitals often changes a share by 10 to 60% of itself, and typically moves a centre by 0.1 eV, or by 0.3 for an early metal's d and 0.7 for a metal's p."}, "notes": ["Our DFT code projects the states on free atoms' orbitals, made orthogonal by Löwdin's method, and our own script averages over energy, so counts and shares are approximate.", "A shell's centre is the mean energy of the middle 80% of its filled states, over all its element's atoms, and its marks are the means around their 10% and 90% points. Its count includes its share of the bonds, so a formally empty shell has one too.", "Energies are from the valence-band top, and states are counted down to −17 eV. A shell may have gaps between its marks, so its centre is a mean and needn't be a level. Weight in a distant band can pull a mark far out, and the centre too.", "The shares of the highest filled and the lowest empty state are means over any states that are degenerate with them. Those within 0.3 eV can differ, since a flatter band nearby can outweigh that state.", "The rest of the states lies in shells that aren't named, such as most elements' outer s, or in no orbital, as between the atoms. Most metals' empty p shells aren't projected on, so their neighbours' counts and shares take in part of that weight.", "The empty d shell of Ca is projected on for the shares, and not for the counts.", "The empty d shell of Cs isn't projected on, so the other atoms' shares take in part of that weight.", "The d shell of Ca is wide enough to take in part of the neighbours' states, so its weight in the filled states can be too high.", "These states are calculated without spin–orbit coupling, which would split Cs 5p, I 5p and Sb 5p.", "The remaining notes are on the crystal's structure and ground state.", "The gap of a halide in r²SCAN+rVV10 is typically 25 to 35% too narrow, by our tests.", "With spin–orbit coupling a gap in r²SCAN+rVV10 is usually too narrow, so it needn't be nearer the real one than the gap without."], "values": {"filled_shells": {"Cs 5p": {"electrons_per_atom": 6.0, "centre_eV": -7.41, "lower_mark_eV": -7.4, "upper_mark_eV": -7.4}, "Sb 5s": {"electrons_per_atom": 2.0, "centre_eV": -7.86, "lower_mark_eV": -11.9, "upper_mark_eV": -0.4}, "Sb 5p": {"electrons_per_atom": 2.4, "centre_eV": null, "lower_mark_eV": null, "upper_mark_eV": -2.7}, "I 5p": {"electrons_per_atom": 5.5, "centre_eV": -1.29, "lower_mark_eV": -2.9, "upper_mark_eV": -0.5}}, "shares_within_0.3_eV_of_the_valence_band_top_percent": {"I 5p": 83, "Sb 5s": 15, "Ca 3d": 1, "the rest": 1}, "shares_within_0.3_eV_of_the_conduction_band_bottom_percent": {"Sb 5p": 55, "I 5p": 31, "Ca 3d": 3, "the rest": 11}, "shares_of_the_highest_filled_state_percent": {"I 5p": 84, "Sb 5s": 14, "Ca 3d": 1, "the rest": 1}, "shares_of_the_lowest_empty_state_percent": {"Sb 5p": 56, "I 5p": 29, "Ca 3d": 3, "the rest": 12}}, "structure": {"cell": {"a": 7.947, "c": 8.115}, "sites": [["Cs", "1a", 0, 0, 0], ["Ca", "1d", "1/3", "2/3", 0.5], ["Sb", "1f", "2/3", "1/3", 0.5], ["I", "6l", 0.3806, 0.008, 0.7215]], "relaxed_in": "r²SCAN+rVV10", "starting_structure": "a calculated one from the Alexandria database"}, "ground_state": {"method": "r²SCAN+rVV10", "program": "our DFT code", "energy_above_hull_meV_per_atom": 63, "magnetic_order": "none"}, "notes_on_the_results": {"notes": ["Part of Sb 5p lies far down, among the s bands, which pull its lower mark down to −9.7 eV, and can pull its centre too, which comes out at −3.56 eV, so neither is given as a value.", "The highest energy at which Cs 5p holds most of the states is −7.30 eV, and the next band begins 4.05 eV above that."]}, "run_times": {"this_property": ["Our DFT code, r²SCAN+rVV10 single point with density of states, 2 runs (9 atoms, 48 k-points, 448-point k-mesh for the density of states): 28 to 37 s each on 16 vCPUs (Intel Xeon).", "Of these, the runs added for the analysis of the shells (methods run: r²SCAN+rVV10) used 9.9 vCPU-minutes.", "Of these, the runs added for the analysis of the band edges (methods run: r²SCAN+rVV10) used 7.5 vCPU-minutes.", "A calculation may also rest on runs that weren't added for it."]}}